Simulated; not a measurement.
{"formula": "Ce2SnO2", "space_group": "I4/mmm", "property": "orbital make-up of the electronic states", "method": {"name": "r²SCAN, with Löwdin's projections of the states", "program": "our DFT code", "known_error": "In our tests on 61 crystals, our DFT code and VASP agreed within 0.05 eV on a centre and 1 point on a share nine times in ten, but another choice of orbitals often changes a share by 10 to 60% of itself, and typically moves a centre by 0.1 eV, or by 0.3 for an early metal's d and 0.7 for a metal's p."}, "notes": ["Our DFT code projects the states on free atoms' orbitals, made orthogonal by Löwdin's method, and our own script averages over energy, so counts and shares are approximate.", "A shell's centre is the mean energy of the middle 80% of its filled states, over all its element's atoms, and its marks are the means around their 10% and 90% points. Its count includes its share of the bonds, so a formally empty shell has one too.", "What a shell has below the lowest energy that is counted, as in the 2s bands of N, O and F, is left out, so its count can be short.", "Energies are from the Fermi level, and states are counted down to −12 eV, or −17 for Sn 5s. A shell may have gaps between its marks, so its centre is a mean and needn't be a level. Weight in a distant band can pull a mark far out, and the centre too.", "Densities of states are of both spins, and are converged to about 5%, except beside narrow peaks and in dips. Those at the Fermi level are averaged over about 0.1 eV, so beside a steep edge they take in its tail.", "The rest of the states lies in shells that aren't named, such as most elements' outer s, or in no orbital, as between the atoms. Most metals' empty p shells aren't projected on, so their neighbours' counts and shares take in part of that weight.", "The d shell of Ce is wide enough to take in part of the neighbours' states, so its weight in the filled states and at the Fermi level can be too high.", "These states are calculated without spin–orbit coupling, which would split Ce 4f and Sn 5p.", "The remaining notes are on the crystal's structure and ground state.", "r²SCAN leaves the 4f electron of trivalent Ce at the Fermi level, which can make an insulator a metal. A partly filled 4f shell has several states in r²SCAN, and a calculation can end in one that is up to 0.1 eV per atom above the lowest.", "Without a U, r²SCAN can turn an insulating oxide or halide with moments into a metal.", "r²SCAN can give a metal moments that are too large, or that the real one lacks, and can choose the wrong order."], "structure": {"cell": {"a": 3.964, "c": 13.681}, "sites": [["Ce", "4e", 0, 0, 0.3387], ["Sn", "2a", 0, 0, 0], ["O", "4d", 0, 0.5, 0.25]], "relaxed_in": "r²SCAN", "starting_structure": "a calculated one, made by putting other elements into a structure from the Materials Project or the Crystallography Open Database and relaxing it with the learned potential PET-OMat"}, "values": {"filled_shells": {"Ce 5d": {"electrons_per_atom": 1.5, "centre_eV": -4.34, "lower_mark_eV": -6.3, "upper_mark_eV": -0.9}, "Ce 4f": {"electrons_per_atom": 1.1, "centre_eV": -1.03, "lower_mark_eV": -4.8, "upper_mark_eV": -0.3}, "Sn 5s": {"electrons_per_atom": 1.5, "centre_eV": -6.84, "lower_mark_eV": -7.6, "upper_mark_eV": -5.1}, "Sn 5p": {"electrons_per_atom": 2.9, "centre_eV": -1.37, "lower_mark_eV": -2.7, "upper_mark_eV": -0.7}, "O 2p": {"electrons_per_atom": 4.6, "centre_eV": -5.04, "lower_mark_eV": -5.7, "upper_mark_eV": -4.1}}, "states_at_the_fermi_level_per_eV_per_atom": 0.46, "mean_states_per_eV_per_atom_in_ranges_from_the_fermi_level": {"−1.5 to 0 eV": 0.6, "−0.3 to 0 eV": 0.17, "0 to 0.3 eV": 0.68, "0 to 1.5 eV": 3.21}, "shares_at_the_fermi_level_percent": {"Ce 4f": 67, "Sn 5p": 16, "Ce 5d": 10, "O 2p": 3, "Sn 5s": 2, "the rest": 2}, "states_at_the_fermi_level_per_eV_per_atom_of_its_element": {"Ce 5d": 0.11, "Ce 4f": 0.78, "Sn 5s": 0.039, "Sn 5p": 0.38, "O 2p": 0.032}}, "ground_state": {"method": "r²SCAN", "program": "our DFT code", "energy_above_hull_meV_per_atom": 0, "magnetic_order": "antiferromagnetic"}, "notes_on_the_results": {"notes": ["Within 1.5 eV of the Fermi level the density of states, per eV and atom and averaged over about 0.1 eV, is highest (7.40) at +1.15 eV. It stays above half of that from +0.98 to +1.43 eV. Within 1.5 eV of the Fermi level it is lowest (0.14) at −0.15 eV."]}, "run_times": {"this_property": ["Our DFT code, r²SCAN single point with density of states, 2 runs (5 atoms, 17×17×17 k-mesh for the density of states, spin-polarised): 54 s (9×9×9 k-mesh) and 3.4 min (14×14×14 k-mesh) on 16 vCPUs."]}}